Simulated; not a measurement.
{"formula": "NaAlSiO4", "space_group": "Pca2_1", "property": "point defect", "of": {"defect": "F on O's site", "site": ["O", "4a", -0.0075, 0.6241, 0.7124]}, "method": {"name": "HSE06 supercell at one k-point, with the atoms held where r²SCAN left them after a search in PBEsol, and corrected for its size", "program": "VASP 6.6.1, with our DFT code for the band gap and the permittivities, and pydefect 0.10.1 for the correction"}, "notes": ["Only the nearest neighbours are listed, so longer bonds may be left out.", "The remaining notes are on the crystal's structure and ground state.", "The gap in r²SCAN is typically 20 to 30% too narrow, by our tests."], "caution": "Some of these results are doubtful; see the notes after them.", "values": {"host_band_gap_eV": 6.52, "stable_charges": [1, -1], "transition_levels": [{"charges": "+1/-1", "above_valence_band_eV": 5.12, "below_conduction_band_eV": 1.41}]}, "structure": {"cell": {"a": 10.259, "b": 5.16, "c": 13.999}, "sites": [["Na", "4a", 0.0243, 0.0487, 0], ["Na", "4a", 0.2123, 0.5582, 0.2476], ["Al", "4a", 0.0274, 0.9404, 0.7491], ["Al", "4a", 0.2203, 0.5472, -0.003], ["Si", "4a", 0.0312, 0.4412, 0.6224], ["Si", "4a", 0.2225, 0.0468, 0.3741], ["O", "4a", 0.0024, 0.856, 0.1515], ["O", "4a", -0.0075, 0.6241, 0.7124], ["O", "4a", 0.0575, 0.4882, 0.0296], ["O", "4a", 0.0708, 0.9875, 0.3482], ["O", "4a", 0.1837, 0.483, 0.5975], ["O", "4a", 0.1908, 0.9628, 0.7825], ["O", "4a", 0.2632, 0.8754, 0.4667], ["O", "4a", 0.2444, 0.3517, 0.3979]], "relaxed_in": "r²SCAN", "starting_structure": "a measured one from the Crystallography Open Database"}, "ground_state": {"method": "r²SCAN", "program": "our DFT code", "energy_above_hull_meV_per_atom": 0, "magnetic_order": "none"}, "notes_on_the_results": {"notes": ["Charges from +1 to −1 were calculated, in a supercell of 112 atoms whose images lie 10.3 Å apart. There, at one mean-value k-point, away from Γ, VASP relaxed 14 defect structures with PBEsol, and then, with r²SCAN, the best at each charge that the defect held. A relaxation stops, often at its first step in the second functional, once it is predicted to gain under 4 meV more in the first or 8 meV in the second, and that gain is counted. One that runs out of steps may have up to 50 meV left. The size correction (after Kumagai and Oba) uses a static permittivity of 4.6 to 5.6 by axis. Of three sites it is on the one that is lowest at a charge of +1, by 0.06 and 0.07 eV in PBEsol. Its other charges were started only there, and on another site its levels may differ. Of the eight sites that O has, only three were calculated.", "VASP then ran HSE06 on three of the defect's structures and on the perfect cell, with the atoms held. Those are the states that were stable in r²SCAN or might become so, and the hybrid hasn't tested any other charge. The valence-band top is the perfect cell's highest level, moved by r²SCAN's step from its k-point to the true top, and the gap of 6.5 eV is HSE06's by our DFT code.", "As the Fermi level rises through the gap, the defect's charge goes from +1 to −1. (+1/−1) lies 5.12 eV above the valence-band top and 1.41 eV below the conduction-band bottom. It takes more than one electron at once (negative U), and there the charge 0 lies 0.16 eV higher.", "Counting from the valence-band top, the study from r²SCAN's energies, in the same gap, has (+1/−1) at 5.06 eV.", "At a charge of +1, it has 1 Si at 1.75 Å and 1 Al at 1.86 Å, where O had 1 Si at 1.62 Å, 1 Al at 1.75 Å and 1 Na at 2.35 Å (of which 1 Na is now 2.64 Å away). At a charge of −1, it has 1 Al at 1.85 Å and 1 Na at 2.41 Å, where O had 1 Si at 1.62 Å, 1 Al at 1.75 Å and 1 Na at 2.35 Å (of which 1 Na is now 2.76 Å away and 1 Si is now 2.75 Å away), and lies 1.6 Å off the site.", "HSE06 often makes so wide a gap too narrow, by a few tenths of an eV or, in the widest, by over 2 eV, so levels may lie further from one edge or both than is given, and one just inside the true gap may be missed."], "on_the_method": {"known_error": "Twenty donors' levels were 0.13 eV from measured ones on average, but the eight deeper than 0.1 eV were 0.3 off and the worst 1.2."}}, "run_times": {"this_property": ["Our DFT code, r²SCAN single point (56 atoms, 16 k-points): 35 s on 4 vCPUs (AMD EPYC).", "Our DFT code, HSE06 single point (56 atoms, 8 k-points): 2.1 min on 32 vCPUs (AMD EPYC).", "Our DFT code, r²SCAN single point with band energies (56 atoms, 32 k-points, bands at 4 k-points): 24 s on 16 vCPUs (AMD EPYC).", "Our DFT code, r²SCAN DFPT Γ-point phonons, permittivity and Born charges with their ground state (56 atoms, 16 k-points, further k-points of its own for the field's response): 3.6 min on 16 vCPUs (AMD EPYC).", "pydefect, finite-size charge corrections, 15 runs: 2 to 5 s each on 4 vCPUs, summing to 41 s.", "Its runs, timed or not, include those on the perfect crystal, and the semilocal search for the defect's structures."]}}